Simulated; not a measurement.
{"formula": "Gd5In3O", "space_group": "I4/mcm", "property": "Mössbauer parameters", "of": {"nucleus": "155Gd"}, "method": {"name": "r²SCAN", "program": "dft", "known_error": "In our tests its isomer shifts missed 17 measured ones by 0.02 mm/s on average, of a range of 0.7."}, "notes": ["The parameters are for atoms at rest. Velocities are for the γ ray of 86.5 keV. The coupling is eQVzz, for the ground level's tabulated quadrupole moment Q of +1270 mb (Stone, IAEA, INDC(NDS)-0833, 2021). A site's number counts its element's sites in the structure's order.", "The isomer shift is against a source in SmPd₃, from the density at the nucleus by a straight line that is fitted to the measured shifts of 17 sites. Thirteen of those sites are in closely related silicides, and none is in an oxide. In our tests on three metals, Vzz was 0.4 to 1.6 times the measured one.", "Spin–orbit coupling is left out, which can move the gradients at and beside Gd and In. In our tests it moved some heavy elements' by next to nothing, and Bi's in Bi₂Se₃ by over half.", "The gradients are those of the magnetic state, whose order, uneven filling of the orbitals or slight distortion can give a site a gradient or an asymmetry that the structure's symmetry forbids.", "The remaining notes are on the crystal's structure and ground state.", "r²SCAN can choose the wrong magnetic order in a metal."], "caution": "The crystal's structure or ground state is in some doubt; see the notes after the results.", "values": {"sites": {"Gd1": {"isomer_shift_mm_per_s": 0.32, "quadrupole_coupling_mm_per_s": 5.47, "Vzz_1e21_V_per_m2": 12.4, "asymmetry": 0, "Vzz_axis": "along c (towards a neighbouring In)"}, "Gd2": {"isomer_shift_mm_per_s": 0.4, "quadrupole_coupling_mm_per_s": -6.76, "Vzz_1e21_V_per_m2": -15.4, "asymmetry": 0.29, "Vzz_axis": "towards a neighbouring O"}}, "mean_isomer_shift_mm_per_s": 0.38}, "structure": {"cell": {"a": 8.217, "c": 14.377}, "sites": [["Gd", "4c", 0, 0, 0], ["Gd", "16l", 0.1541, 0.6541, 0.155], ["In", "4a", 0, 0, 0.25], ["In", "8h", 0.3677, 0.8677, 0], ["O", "4b", 0, 0.5, 0.25]], "relaxed_in": "r²SCAN", "starting_structure": "a guess, made by putting other elements into another crystal's structure, and relaxing or resizing it with learned potentials"}, "ground_state": {"method": "r²SCAN", "program": "dft", "energy_above_hull_meV_per_atom": 0, "magnetic_order": "antiferromagnetic"}, "notes_on_the_results": {"notes": ["No hyperfine field is given, since in our tests at Eu and Gd its contact part was 3 to 8 times the whole measured field.", "The remaining notes are on the crystal's structure and ground state.", "In its magnetic order, a distortion shifts atoms by up to 0.01 Å, which is averaged out in the structure that is given."]}, "run_times": {"this_property": ["r²SCAN single point with electric field gradients, 2 runs (36 atoms, spin-polarised): 2.1 min (75 k-points) and 3.6 min (100 k-points) on 16 vCPUs (AMD EPYC)."]}}